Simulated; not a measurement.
{"series": "Permittivity and gap: rutile TiO₂ with n times 2 Al for Ti and 1 O vacancy, in the lowest arrangement found, as a (101) film strained 50% of the way to the lattice of SnO₂", "what_changes": "the share", "about": "These values are gathered from the members' own records, and the series may have further members that aren't given here. A pair of members is compared in the methods that have both. The methods disagree on it if two put it in opposite orders, each by more than any stated margin, and it's otherwise too close to tell if one is within that margin. Signs are counted likewise. A percentage is null where the mean size is within the margin. Agreement between methods doesn't show that they're right.", "quantities": [{"quantity": "1000 over the static permittivity normal to the film", "methods_and_checks": [{"for": ["n = 0"], "about": "DFT in VASP at 0 K, in small ordered cells, from structures that the learned potential PET-MAD proposed. Each functional has its own relaxations. A ferroelectric cell's permittivity is that of one frozen domain. So a dopant or strain that makes it more polar can lower it here, and yet raise it at room temperature, by bringing the Curie point nearer. No such permittivity has a check against measurements. Of the checks against measurements that bear on such cells, r²SCAN+rVV10 passed 1 and missed 3, as the members' records say. Undoped rutile TiO₂ is much too soft here. Its permittivity in r²SCAN+rVV10 is about 270 along a and 440 along c, against a measured 90 and 167 at room temperature, and 115 and 251 at 4 K (Samara and Peercy). So it probably turns polar too readily with strain or dopants. In PBEsol even the stress-free crystal distorts, by its vibration at (½, ½, ¼), which the real one doesn't."}, {"for": ["n = 1 in 16 formula units, Ti₁₄Al₂O₃₁", "n = 1 in 8 formula units, Ti₆Al₂O₁₅"], "about": "DFT in VASP at 0 K, in small ordered cells, from structures that the learned potential PET-MAD proposed. Each functional has its own relaxations. A ferroelectric cell's permittivity is that of one frozen domain. So a dopant or strain that makes it more polar can lower it here, and yet raise it at room temperature, by bringing the Curie point nearer. No such permittivity has a check against measurements. Of the checks against measurements that bear on such cells, r²SCAN+rVV10 passed 1 and missed 4, as the members' records say. It missed the check of changes with doping and alloying. A doped cell is one arrangement in one shape of cell, either of which can decide the sign of a change. Undoped rutile TiO₂ is much too soft here. Its permittivity in r²SCAN+rVV10 is about 270 along a and 440 along c, against a measured 90 and 167 at room temperature, and 115 and 251 at 4 K (Samara and Peercy). So it probably turns polar too readily with strain or dopants. In PBEsol even the stress-free crystal distorts, by its vibration at (½, ½, ¼), which the real one doesn't."}], "members": [{"member": "n = 0", "note": "Its own record lists a doubt.", "r²SCAN+rVV10": 4.3, "PBEsol": 3.9, "LDA": 2.8}, {"member": "n = 1 in 16 formula units, Ti₁₄Al₂O₃₁", "note": "Its own record lists a doubt."}, {"member": "n = 1 in 8 formula units, Ti₆Al₂O₁₅", "note": "As the cell repeats, its added Al atoms form endless sheets of sites under 4.7 Å apart. By formal charges, its ions' shifts give a polarisation in µC/cm² of 16.3 in r²SCAN+rVV10, 17.8 in PBEsol and 15.4 in the LDA. Since the film keeps the shear of its dopants' order, lengths in its plane differ by up to 1.2% in r²SCAN+rVV10 from those of an unsheared film on that electrode, whose permittivity could differ by tens of percent. Its own record lists a doubt.", "r²SCAN+rVV10": 15.2, "PBEsol": 12.9, "LDA": 15.2}]}, {"quantity": "1000 over the mean static permittivity", "methods_and_checks": [{"for": ["n = 0"], "about": "DFT in VASP at 0 K, in small ordered cells, from structures that the learned potential PET-MAD proposed. Each functional has its own relaxations. A ferroelectric cell's permittivity is that of one frozen domain. So a dopant or strain that makes it more polar can lower it here, and yet raise it at room temperature, by bringing the Curie point nearer. No such permittivity has a check against measurements. Of the checks against measurements that bear on such cells, r²SCAN+rVV10 passed 1 and missed 3, as the members' records say. Undoped rutile TiO₂ is much too soft here. Its permittivity in r²SCAN+rVV10 is about 270 along a and 440 along c, against a measured 90 and 167 at room temperature, and 115 and 251 at 4 K (Samara and Peercy). So it probably turns polar too readily with strain or dopants. In PBEsol even the stress-free crystal distorts, by its vibration at (½, ½, ¼), which the real one doesn't."}, {"for": ["n = 1 in 16 formula units, Ti₁₄Al₂O₃₁", "n = 1 in 8 formula units, Ti₆Al₂O₁₅"], "about": "DFT in VASP at 0 K, in small ordered cells, from structures that the learned potential PET-MAD proposed. Each functional has its own relaxations. A ferroelectric cell's permittivity is that of one frozen domain. So a dopant or strain that makes it more polar can lower it here, and yet raise it at room temperature, by bringing the Curie point nearer. No such permittivity has a check against measurements. Of the checks against measurements that bear on such cells, r²SCAN+rVV10 passed 1 and missed 4, as the members' records say. It missed the check of changes with doping and alloying. A doped cell is one arrangement in one shape of cell, either of which can decide the sign of a change. Undoped rutile TiO₂ is much too soft here. Its permittivity in r²SCAN+rVV10 is about 270 along a and 440 along c, against a measured 90 and 167 at room temperature, and 115 and 251 at 4 K (Samara and Peercy). So it probably turns polar too readily with strain or dopants. In PBEsol even the stress-free crystal distorts, by its vibration at (½, ½, ¼), which the real one doesn't."}], "members": [{"member": "n = 0", "note": "Its own record lists a doubt.", "r²SCAN+rVV10": 3.9, "PBEsol": 4.1, "LDA": 2.4}, {"member": "n = 1 in 16 formula units, Ti₁₄Al₂O₃₁", "note": "Its own record lists a doubt."}, {"member": "n = 1 in 8 formula units, Ti₆Al₂O₁₅", "note": "As the cell repeats, its added Al atoms form endless sheets of sites under 4.7 Å apart. By formal charges, its ions' shifts give a polarisation in µC/cm² of 16.3 in r²SCAN+rVV10, 17.8 in PBEsol and 15.4 in the LDA. Since the film keeps the shear of its dopants' order, lengths in its plane differ by up to 1.2% in r²SCAN+rVV10 from those of an unsheared film on that electrode, whose permittivity could differ by tens of percent. Its own record lists a doubt.", "r²SCAN+rVV10": 20.9, "PBEsol": 18.3, "LDA": 20.5}]}, {"quantity": "the permittivity between fields of ±1 MV/cm normal to the film", "methods_and_checks": [{"for": ["n = 0"], "about": "DFT in VASP at 0 K, in small ordered cells, from structures that the learned potential PET-MAD proposed. Each functional has its own relaxations. Of the checks against measurements that bear on such cells, r²SCAN+rVV10 passed none and missed 1, as the members' records say."}, {"for": ["n = 1 in 16 formula units, Ti₁₄Al₂O₃₁", "n = 1 in 8 formula units, Ti₆Al₂O₁₅"], "about": "DFT in VASP at 0 K, in small ordered cells, from structures that the learned potential PET-MAD proposed. Each functional has its own relaxations. Of the checks against measurements that bear on such cells, r²SCAN+rVV10 passed none and missed 1, as the members' records say. A doped cell is one arrangement in one shape of cell, either of which can decide the sign of a change."}], "members": [{"member": "n = 0", "note": "The field switches it in PBEsol. Its own record lists a doubt.", "r²SCAN+rVV10": 341.0, "PBEsol": 422.0, "LDA": 330.0}, {"member": "n = 1 in 16 formula units, Ti₁₄Al₂O₃₁", "note": "The field switches it in every functional. Its own record lists a doubt."}, {"member": "n = 1 in 8 formula units, Ti₆Al₂O₁₅", "note": "As the cell repeats, its added Al atoms form endless sheets of sites under 4.7 Å apart. Since the film keeps the shear of its dopants' order, lengths in its plane differ by up to 1.2% in r²SCAN+rVV10 from those of an unsheared film on that electrode, whose permittivity could differ by tens of percent. Its own record lists a doubt.", "r²SCAN+rVV10": 64.8, "PBEsol": 75.5, "LDA": 64.6}]}, {"quantity": "the gap, in eV", "methods_and_checks": [{"for": ["n = 0"], "about": "DFT in VASP at 0 K, in small ordered cells, from structures that the learned potential PET-MAD proposed. Each functional has its own relaxations, but for the hybrids and any G₀W₀, which are on the r²SCAN+rVV10 structures. Of the checks against measurements that bear on such cells, HSE06 passed 1 and missed none, as the members' records say."}, {"for": ["n = 1 in 16 formula units, Ti₁₄Al₂O₃₁", "n = 1 in 8 formula units, Ti₆Al₂O₁₅"], "about": "DFT in VASP at 0 K, in small ordered cells, from structures that the learned potential PET-MAD proposed. Each functional has its own relaxations, but for the hybrids and any G₀W₀, which are on the r²SCAN+rVV10 structures. Of the checks against measurements that bear on such cells, HSE06 passed 1 and missed none, as the members' records say. A doped cell is one arrangement in one shape of cell, either of which can decide the sign of a change."}], "members": [{"member": "n = 0", "note": "Its own record lists a doubt.", "r²SCAN+rVV10": 2.27, "PBEsol": 1.96, "LDA": 1.88, "HSE06": 3.45, "dielectric-dependent hybrid": 3.11}, {"member": "n = 1 in 16 formula units, Ti₁₄Al₂O₃₁", "note": "Its own record lists a doubt.", "r²SCAN+rVV10": 2.42, "PBEsol": 2.1, "LDA": 2.03, "HSE06": 3.62, "dielectric-dependent hybrid": 3.47}, {"member": "n = 1 in 8 formula units, Ti₆Al₂O₁₅", "note": "As the cell repeats, its added Al atoms form endless sheets of sites under 4.7 Å apart. Since the film keeps the shear of its dopants' order, lengths in its plane differ by up to 1.2% in r²SCAN+rVV10 from those of an unsheared film on that electrode, whose permittivity could differ by tens of percent. Its own record lists a doubt.", "r²SCAN+rVV10": 2.54, "PBEsol": 2.17, "LDA": 2.11, "HSE06": 3.77, "dielectric-dependent hybrid": 3.8}], "agreement": {"margin": 0.02, "all methods": {"on_each_member's_sign": {"agree": 3, "disagree": 0}, "on_each_pair's_order": {"agree": 3, "disagree": 0}}, "PBEsol against r²SCAN+rVV10": {"on_each_member's_sign": {"agree": 3, "disagree": 0}, "on_each_pair's_order": {"agree": 3, "disagree": 0}, "mean_difference": -0.333, "mean_absolute_difference_as_percent_of_the_mean_size": 13.8, "mean_absolute_difference_in_changes_between_members_as_percent_of_their_mean_size": 22.2}, "LDA against r²SCAN+rVV10": {"on_each_member's_sign": {"agree": 3, "disagree": 0}, "on_each_pair's_order": {"agree": 3, "disagree": 0}, "mean_difference": -0.403, "mean_absolute_difference_as_percent_of_the_mean_size": 16.7, "mean_absolute_difference_in_changes_between_members_as_percent_of_their_mean_size": 14.8}, "HSE06 against r²SCAN+rVV10": {"on_each_member's_sign": {"agree": 3, "disagree": 0}, "on_each_pair's_order": {"agree": 3, "disagree": 0}, "mean_difference": 1.2, "mean_absolute_difference_as_percent_of_the_mean_size": 49.9, "mean_absolute_difference_in_changes_between_members_as_percent_of_their_mean_size": 18.5}, "dielectric-dependent hybrid against r²SCAN+rVV10": {"on_each_member's_sign": {"agree": 3, "disagree": 0}, "on_each_pair's_order": {"agree": 3, "disagree": 0}, "mean_difference": 1.05, "mean_absolute_difference_as_percent_of_the_mean_size": 43.6, "mean_absolute_difference_in_changes_between_members_as_percent_of_their_mean_size": 155.6}}}]}